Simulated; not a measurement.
{"material": "amorphous Nd₀.₈Hf₀.₂O₁.₁₆N₀.₂₉ on Ge", "family": "amorphous insulators on silicon, germanium and other cubic channels", "design": {"channel": "Ge", "host": "Nd", "guest": "Hf", "share": 0.2, "nitrogen": 0.2}, "what": "one cell of amorphous Nd₀.₈Hf₀.₂O₁.₁₆N₀.₂₉", "formula": "Hf8Nd32N12O46", "method": "Quenched from the melt with the learned potential PET-MAD, which also gave the vibrations, and relaxed with its cell in r²SCAN (our DFT code). The gap with vibrations is from one snapshot, so its difference from the gap at rest is noisy. A gap is at Γ. It passes over one filled level for every 20 anions, and up to as many empty ones that are spread over fewer than ten atoms. The optical permittivity is from r²SCAN in VASP.", "check_against_measurements": {"summary": "This method failed its check, against internal photoemission from one group on 12 channels and photoemission from seven groups on silicon. Between channels, a change in the insulator's conduction edge over the channel's valence edge was 0.68 eV off (root mean square), where 0.5 was allowed and predicting no change gives 0.70. A change of insulator was 0.69 eV off for electrons, against 0.64, and 0.87 for holes, against 0.92. Without silica, both were about twice as far off as predicting no change. Against internal photoemission, the conduction edges of insulators other than silica lay 0.5 eV too low on silicon, on average, and 0.5 eV too high on germanium. Barriers for holes were 0.7 eV too high on average, and Al₂O₃'s and HfO₂'s on silicon 0.9 to 2.3 eV too high. Nine of the alloy channels weren't compared, SiGe among them. The channel's gap, which the barrier for electrons subtracts, is unchecked, as are the density, the permittivity and the bonds.", "properties": {}}, "known_limit": "Where our DFT code holds a lanthanide's 4f shell in the core, it uses pslibrary's PAW files with an added f projector. That projector was set by agreement with VASP, so a repeat in VASP isn't wholly independent.", "caveats": ["The learned potential treated Nd as La. DFT has Nd with its 4f shell in the core, so the edges leave out any 4f levels.", "By our own rule, a cell is partly crystallised if its cations' strongest Bragg peak is over half a perfect crystal's. Glassy ones have 0.15 to 0.4 of it, and some lie between.", "The hybrid's gaps of these glasses can miss those of real films by about 2 eV either way. Silica's is 9.9 eV against a measured 8.9 (Afanas'ev and Stesmans, 2000)."], "quench_ps": 13.8, "partly_crystallised": false, "density_g_cm3": 6.631, "optical_permittivity_zz": 4.384, "gap_ev": {"r2scan": 2.338, "hse06": 3.038, "dielectric_dependent_pbe0": 3.597, "dielectric_dependent_pbe0_with_vibrations": 3.603}, "cations": {"Hf": {"anions_around": 5.0, "median_bond_angstrom": 2.085}, "Nd": {"anions_around": 5.688, "median_bond_angstrom": 2.395}}, "largest_force_left_ev_angstrom": 0.032, "structure_from_learned_potential": {"lattice_angstrom": [[12.196, 0.0, 0.0], [0.0, 12.196, 0.0], [0.0, 0.0, 12.196]], "sites_fractional": [["O", 0.7889, 0.4154, 0.0868], ["Nd", 0.1125, 0.6345, 0.1212], ["N", 0.6181, 0.1137, 0.672], ["O", 0.1088, 0.0506, 0.6143], ["Nd", 0.5042, 0.854, 0.2825], ["Nd", 0.2609, 0.6668, 0.3645], ["N", 0.0115, 0.5049, 0.0387], ["Nd", 0.1964, 0.1836, 0.7287], ["O", 0.2315, 0.7049, 0.9819], ["O", 0.1722, 0.8288, 0.408], ["Nd", 0.5046, 0.1244, 0.3212], ["O", 0.997, 0.7848, 0.1782], ["Nd", 0.9739, 0.649, 0.7079], ["O", 0.4153, 0.3242, 0.1557], ["N", 0.7282, 0.1888, 0.9422], ["Hf", 0.7401, 0.1962, 0.5742], ["Nd", 0.8328, 0.5472, 0.9486], ["Nd", 0.6981, 0.944, 0.5463], ["N", 0.849, 0.0655, 0.5644], ["Nd", 0.6269, 0.3266, 0.0683], ["O", 0.879, 0.2903, 0.5195], ["O", 0.2261, 0.175, 0.22], ["Nd", 0.7105, 0.4914, 0.5767], ["Hf", 0.0576, 0.2042, 0.2333], ["N", 0.6242, 0.6194, 0.6914], ["O", 0.0051, 0.0608, 0.2989], ["O", 0.2725, 0.5238, 0.206], ["O", 0.3471, 0.8411, 0.643], ["O", 0.2584, 0.7681, 0.2013], ["Nd", 0.5091, 0.5393, 0.8303], ["Nd", 0.9131, 0.147, 0.9711], ["N", 0.0339, 0.2763, 0.0826], ["Hf", 0.9336, 0.4015, 0.1551], ["N", 0.7232, 0.3215, 0.6912], ["N", 0.5584, 0.3638, 0.8841], ["N", 0.9112, 0.2834, 0.2781], ["O", 0.8781, 0.7197, 0.8695], ["O", 0.4463, 0.6883, 0.3938], ["O", 0.2263, 0.9538, 0.081], ["Nd", 0.2429, 0.4683, 0.632], ["Nd", 0.7014, 0.7702, 0.7923], ["Nd", 0.6267, 0.0363, 0.0364], ["Hf", 0.3234, 0.8238, 0.0439], ["O", 0.3915, 0.2433, 0.4215], ["O", 0.969, 0.534, 0.265], ["N", 0.4844, 0.1439, 0.8984], ["Nd", 0.9876, 0.4275, 0.4272], ["O", 0.1114, 0.2837, 0.3718], ["Nd", 0.8335, 0.6768, 0.2809], ["Nd", 0.1122, 0.3846, 0.9334], ["O", 0.5356, 0.4516, 0.496], ["O", 0.8205, 0.0236, 0.1113], ["O", 0.3726, 0.6082, 0.7008], ["O", 0.5794, 0.861, 0.6718], ["O", 0.6539, 0.9647, 0.3504], ["O", 0.64, 0.7134, 0.2497], ["O", 0.4109, 0.9707, 0.3996], ["Nd", 0.3204, 0.1177, 0.0672], ["Hf", 0.3998, 0.2955, 0.8741], ["O", 0.1061, 0.3111, 0.6155], ["O", 0.3507, 0.0944, 0.6425], ["O", 0.2, 0.5007, 0.4428], ["Hf", 0.6371, 0.2262, 0.8118], ["O", 0.9146, 0.5181, 0.5798], ["O", 0.9474, 0.4834, 0.8178], ["Nd", 0.0086, 0.1507, 0.4911], ["O", 0.7405, 0.5538, 0.3857], ["Hf", 0.3872, 0.4728, 0.0993], ["Nd", 0.7928, 0.1143, 0.284], ["O", 0.4761, 0.7809, 0.0958], ["Nd", 0.247, 0.7426, 0.7829], ["O", 0.3366, 0.4476, 0.9468], ["O", 0.0238, 0.2363, 0.8334], ["O", 0.6415, 0.1721, 0.1848], ["Nd", 0.9276, 0.3428, 0.705], ["N", 0.5363, 0.5393, 0.117], ["Nd", 0.9604, 0.9472, 0.7064], ["O", 0.6474, 0.1947, 0.4395], ["Nd", 0.4837, 0.7107, 0.5906], ["O", 0.9286, 0.9752, 0.8912], ["O", 0.7912, 0.674, 0.1011], ["O", 0.68, 0.8482, 0.9943], ["O", 0.4665, 0.0174, 0.1557], ["O", 0.0858, 0.807, 0.7098], ["Nd", 0.8739, 0.8504, 0.0249], ["Nd", 0.5649, 0.5443, 0.328], ["Nd", 0.1258, 0.911, 0.2436], ["Nd", 0.4797, 0.2655, 0.5813], ["O", 0.3627, 0.876, 0.8926], ["Hf", 0.6181, 0.6931, 0.0787], ["O", 0.1451, 0.5748, 0.7412], ["O", 0.8228, 0.827, 0.6466], ["O", 0.6446, 0.6322, 0.9267], ["Nd", 0.4613, 0.9957, 0.7571], ["Nd", 0.2684, 0.9577, 0.5256], ["O", 0.2508, 0.2284, 0.9222], ["Nd", 0.278, 0.3445, 0.322], ["N", 0.3522, 0.3262, 0.7191]]}, "structure_after_r2scan": {"lattice_angstrom": [[11.888, -0.022, 0.145], [-0.022, 12.0, 0.123], [0.145, 0.123, 12.199]], "sites_fractional": [["O", 0.7828, 0.4185, 0.0886], ["Nd", 0.1092, 0.633, 0.1286], ["N", 0.6147, 0.1152, 0.6685], ["O", 0.1091, 0.0513, 0.6161], ["Nd", 0.5029, 0.8537, 0.2823], ["Nd", 0.2618, 0.6673, 0.3652], ["N", 0.0075, 0.5118, 0.0361], ["Nd", 0.1939, 0.1871, 0.7281], ["O", 0.2285, 0.702, 0.9848], ["O", 0.1706, 0.8273, 0.4125], ["Nd", 0.5037, 0.119, 0.3253], ["O", 0.9929, 0.7881, 0.1802], ["Nd", 0.9745, 0.6474, 0.7099], ["O", 0.4091, 0.3213, 0.1427], ["N", 0.7307, 0.1888, 0.9417], ["Hf", 0.7425, 0.1968, 0.5697], ["Nd", 0.8306, 0.5506, 0.9499], ["Nd", 0.7021, 0.9427, 0.5483], ["N", 0.8522, 0.0644, 0.5644], ["Nd", 0.6213, 0.3269, 0.0701], ["O", 0.885, 0.2938, 0.5183], ["O", 0.2284, 0.1737, 0.224], ["Nd", 0.712, 0.4921, 0.5742], ["Hf", 0.056, 0.2032, 0.2322], ["N", 0.6326, 0.6225, 0.6867], ["O", 0.0034, 0.0581, 0.3047], ["O", 0.2693, 0.5213, 0.2094], ["O", 0.3488, 0.8401, 0.6517], ["O", 0.255, 0.7654, 0.2032], ["Nd", 0.5148, 0.536, 0.8195], ["Nd", 0.9168, 0.148, 0.9688], ["N", 0.0315, 0.2774, 0.0804], ["Hf", 0.9296, 0.4028, 0.1546], ["N", 0.7236, 0.3236, 0.6873], ["N", 0.5587, 0.3631, 0.8877], ["N", 0.9067, 0.2819, 0.2794], ["O", 0.8786, 0.7228, 0.8649], ["O", 0.4472, 0.6902, 0.4005], ["O", 0.2221, 0.9562, 0.0826], ["Nd", 0.2469, 0.4684, 0.6294], ["Nd", 0.7009, 0.7706, 0.7929], ["Nd", 0.6286, 0.0373, 0.0383], ["Hf", 0.3202, 0.8243, 0.0434], ["O", 0.3969, 0.246, 0.4174], ["O", 0.9727, 0.5373, 0.2632], ["N", 0.4827, 0.1403, 0.9007], ["Nd", 0.9912, 0.4331, 0.4257], ["O", 0.1083, 0.2857, 0.3686], ["Nd", 0.835, 0.6816, 0.2729], ["Nd", 0.106, 0.3953, 0.9239], ["O", 0.536, 0.449, 0.4993], ["O", 0.8249, 0.0214, 0.1099], ["O", 0.3742, 0.608, 0.6996], ["O", 0.5801, 0.864, 0.6766], ["O", 0.6543, 0.9592, 0.3549], ["O", 0.6412, 0.7167, 0.249], ["O", 0.4053, 0.9661, 0.4025], ["Nd", 0.3218, 0.1187, 0.069], ["Hf", 0.3945, 0.2966, 0.8754], ["O", 0.1098, 0.3128, 0.6125], ["O", 0.3488, 0.0949, 0.6399], ["O", 0.1993, 0.4989, 0.4432], ["Hf", 0.6376, 0.2259, 0.8139], ["O", 0.9201, 0.5197, 0.5813], ["O", 0.9419, 0.4824, 0.8186], ["Nd", 0.0132, 0.1528, 0.4903], ["O", 0.7458, 0.5569, 0.39], ["Hf", 0.3838, 0.4764, 0.0965], ["Nd", 0.7908, 0.1115, 0.2824], ["O", 0.4738, 0.7817, 0.0993], ["Nd", 0.2479, 0.7341, 0.7877], ["O", 0.3336, 0.4531, 0.9435], ["O", 0.0221, 0.241, 0.8284], ["O", 0.6394, 0.171, 0.1845], ["Nd", 0.9277, 0.3468, 0.7009], ["N", 0.5379, 0.5338, 0.1286], ["Nd", 0.9643, 0.9438, 0.7061], ["O", 0.6521, 0.1885, 0.4346], ["Nd", 0.487, 0.7159, 0.5925], ["O", 0.94, 0.9785, 0.8876], ["O", 0.7923, 0.6769, 0.0957], ["O", 0.6819, 0.8524, 0.9871], ["O", 0.4656, 0.0156, 0.1598], ["O", 0.0929, 0.8032, 0.7052], ["Nd", 0.8755, 0.8523, 0.0201], ["Nd", 0.5683, 0.547, 0.3331], ["Nd", 0.1247, 0.9087, 0.2482], ["Nd", 0.4777, 0.2583, 0.5809], ["O", 0.3636, 0.8711, 0.8907], ["Hf", 0.616, 0.6917, 0.0796], ["O", 0.1457, 0.5643, 0.749], ["O", 0.8268, 0.8251, 0.6473], ["O", 0.6369, 0.6307, 0.9265], ["Nd", 0.4589, 0.9957, 0.7555], ["Nd", 0.2646, 0.9505, 0.5348], ["O", 0.2453, 0.2251, 0.9214], ["Nd", 0.2793, 0.3422, 0.3184], ["N", 0.3526, 0.3274, 0.7194]]}, "run_times": ["r²SCAN and HSE06 on the channel's crystal in our DFT code (8 atoms): 44 s on 16 vCPUs (Intel Xeon).", "melt, quench and vibrations of the glass with PET-MAD, 6 runs (98 atoms): 1,474 to 2,121 s each on 4 vCPUs (AMD EPYC).", "r²SCAN relaxation of the glass in our DFT code, 6 runs (98 atoms): 288 to 1,120 s each on 16 vCPUs (AMD EPYC, Intel Xeon).", "levels of the glass in our DFT code, once with HSE06 and twice with dielectric-dependent PBE0, 6 runs (98 atoms): 275 to 828 s each on 16 vCPUs (AMD EPYC, Intel Xeon).", "melt and quench of the insulator on the channel with PET-MAD, 10 runs (223 atoms): 652 to 1,247 s each on 16 vCPUs (AMD EPYC, Intel Xeon).", "r²SCAN relaxation of the stack in our DFT code, 10 runs (223 atoms): 467 to 997 s each on 16 vCPUs (AMD EPYC, Intel Xeon)."]}